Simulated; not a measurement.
{"formula": "Gd3Mg3HgIn2", "space_group": "P-62m", "property": "electric field gradients and quadrupole couplings", "method": {"name": "r²SCAN", "program": "dft", "known_error": "These runs use the DFT code's usual PAW data, as the ground state did."}, "notes": ["The gradients are for atoms at rest. Vzz is the tensor's principal value of largest size. A coupling is the size of eQVzz/h, for the isotope's tabulated quadrupole moment Q (Stone, IAEA, INDC(NDS)-0833, 2021).", "Spin–orbit coupling is left out, which can move the gradients at and beside Gd, Hg and In. In our tests it moved some heavy elements' by next to nothing, and Bi's in Bi₂Se₃ by over half.", "The gradient at Gd is less sure than the known error says: in our tests on three metals, Gd's was 0.4 to 1.6 times the measured one.", "We haven't compared a gradient at Hg with measurement, so the known error doesn't cover it.", "The remaining notes are on the crystal's structure and ground state.", "r²SCAN can choose the wrong magnetic order in a metal."], "caution": "Some of these results are doubtful; see the notes after them.", "structure": {"cell": {"a": 7.554, "c": 4.639}, "sites": [["Gd", "3f", 0.4186, 0, 0], ["Mg", "3g", 0.7614, 0, 0.5], ["Hg", "1a", 0, 0, 0], ["In", "2d", "1/3", "2/3", 0.5]], "relaxed_in": "r²SCAN", "starting_structure": "a calculated one from the Open Quantum Materials Database"}, "values": {"sites": {"Gd": {"Vzz_1e21_V_per_m2": -9.83, "asymmetry": 0.87, "isotope": "155Gd", "quadrupole_coupling_size_MHz": 302, "highest_NQR_line_MHz": 169}, "Mg": {"Vzz_1e21_V_per_m2": 0.13, "asymmetry": 0.84, "isotope": "25Mg", "quadrupole_coupling_size_MHz": 0.617, "highest_NQR_line_MHz": 0.167}, "Hg": {"Vzz_1e21_V_per_m2": -10.6, "asymmetry": 0.23, "Vzz_axis": "along c", "isotope": "201Hg", "quadrupole_coupling_size_MHz": 99.4, "highest_NQR_line_MHz": 50.2}, "In": {"Vzz_1e21_V_per_m2": -8.66, "asymmetry": 0.03, "isotope": "115In", "quadrupole_coupling_size_MHz": 162, "highest_NQR_line_MHz": 26.9}}}, "ground_state": {"method": "r²SCAN", "program": "dft", "energy_above_hull_meV_per_atom": 0, "magnetic_order": "antiferromagnetic", "kind_of_order_is_decided_in_this_method": false}, "notes_on_the_results": {"notes": ["At Gd, Mg and In, a coarser mesh of k-points may change the gradient by up to a quarter, or by 0.04 × 10²¹ V/m² where it is small.", "The gradients are those of the magnetic state, whose order, uneven filling of the orbitals or slight distortion can give a site a gradient or an asymmetry that the structure's symmetry forbids. Where it makes a site's atoms differ, the largest is given. Vzz runs from −9.83 to −9.38 at Gd, from −0.11 to +0.13 at Mg and from −8.66 to −8.09 at In. An NQR line leaves out the hyperfine field of that order, which would split it.", "Where the asymmetry is near 1, Vzz's sign and axis say little.", "The remaining notes are on the crystal's structure and ground state.", "The magnetic order is undecided, since the lowest states are too close to rank with confidence.", "In its magnetic order, a distortion shifts atoms by up to 0.01 Å, which is averaged out in the structure that is given."]}, "run_times": {"this_property": ["r²SCAN single point with electric field gradients (18 atoms, 440 k-points, spin-polarised): 9.1 min on 16 vCPUs (Intel Xeon).", "r²SCAN single point with electric field gradients on a coarser k-mesh as a check (18 atoms, 192 k-points, spin-polarised): 2.0 min on 16 vCPUs (Intel Xeon).", "Together these used 3.0 vCPU-hours."]}}